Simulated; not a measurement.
{"material": "monolayer PdS₂ on Ti(10-10)", "family": "contacts to monolayer semiconductors", "design": {"channel": "PdS2", "contact": "Ti", "face": "(10-10)"}, "system": "monolayer PdS₂ on Ti(10-10)", "channel": "PdS₂", "contact": "Ti", "contact_structure": "hcp", "contact_face": "(10-10)", "method": "One unstrained sheet on a slab of the contact, relaxed in r²SCAN+rVV10 by our DFT code, with 0.1 eV of Gaussian smearing, from a structure that the learned potential PET-MAD had chosen and relaxed. The free sheet's HSE06 band edges, with spin–orbit shifts from r²SCAN in VASP, are placed by the electrostatic potential at the sheet's innermost atoms. The values are the cells' weighted mean.", "check_against_measurements": {"summary": "Against published spectra of 18 monolayers on clean conductors (such as those of Bruix et al.), hole barriers were 0.20 eV off (root mean square, and 0.64 at worst), and the change from one channel to another 0.13 eV off, while three monolayer transistors' electron barriers (Xing et al. and Liu et al.) were 0.16 to 0.63 eV under the calculated ones. The change from one contact to another is much less sure: in those spectra it was 0.23 eV off, no better than predicting no change (0.20), and in devices, mostly of thicker flakes that were calculated as one sheet, it was 0.34 eV off against 0.42, a gain that rests on one laboratory's series, with only 5 of 14 large calculated changes measured at half their size or more. One more measured contact gave no result, as its relaxation didn't settle. A later comparison, with one spectrum each of MoSSe, WSSe, PtTe₂, phosphorene, arsenene and PbI₂ (such as that of Sakano et al.), was worse: their hole barriers were 0.38 eV off (0.73 for phosphorene), and a change of channel 0.41 eV, against 0.73 for predicting none. Beyond those, only the dichalcogenides of Mo and W, PtSe₂, InSe and GaSe were compared. The other properties, the metallic compounds and most of the other contacts weren't.", "properties": {"electron barrier": {"bar": "missed, with an error of 0.23 eV in a change of contact in spectra, against 0.20 for predicting no change, though it met the bar in devices and, over all the spectra, for a change of channel", "least_change_taken_as_resolved": "0.45 eV"}, "hole barrier": {"bar": "missed, with an error of 0.23 eV in a change of contact in spectra, against 0.20 for predicting no change, though it met the bar in devices and, over all the spectra, for a change of channel", "least_change_taken_as_resolved": "0.45 eV"}}, "failed": {"a barrier's change between two contacts, against spectra": "an error in a change of 0.23 eV, against a bar of 0.40 and 0.20 for predicting no change, though it beat that against devices"}}, "limits": "This is an ideal, clean and static contact to an undoped sheet, unlike a metal that is evaporated straight onto one. The free sheet's edges are moved rigidly, which leaves out the contact's screening of the gap and the mixing of their states. Barriers read from transistors can be far lower. Only pure Fe, Co and Ni have spin, and no charge density wave is looked for, though a contact's free top layer can relax into one. The sheet can shift one thin slab's work function by up to about 0.3 eV.", "caution": "Some of these results are doubtful; see the notes after them.", "definitions": "The electron barrier is the sheet's conduction edge less the Fermi level, and the hole barrier the Fermi level less its valence edge. The spacing is between the two facing planes of atoms. The work of separation parts the two without letting either relax.", "free_sheet": {"structure": "pentagonal", "lattice_A": [5.407, 5.526], "ionisation_energy_eV": 6.224, "electron_affinity_eV": 3.987}, "values": {"electron_barrier_eV": 1.448, "hole_barrier_eV": 0.789, "work_function_of_slab_underside_eV": 3.924, "vacuum_level_change_on_adding_sheet_eV": 1.339, "rigid_work_of_separation_J_per_m2": 7.543, "spacing_between_outer_planes_A": 1.08}, "cells": [{"contact_thickness": "8 planes", "contact_strains": [0.0185, -0.0153], "area_A2": 149.4, "weight": 0.5, "values": {"electron_barrier_eV": 1.427, "hole_barrier_eV": 0.81, "work_function_of_slab_underside_eV": 3.892, "vacuum_level_change_on_adding_sheet_eV": 1.276, "rigid_work_of_separation_J_per_m2": 7.351, "spacing_between_outer_planes_A": 1.15}, "largest_force_eV_per_A": 0.017, "structure_from_learned_potential": {"cell_A": [[0.0, 5.526, 0.0], [-27.035, 0.0, 0.0], [0.0, 0.0, 27.15]], "symbols": ["S", "S", "Pd", "Pd", "S", "S", "S", "S", "Pd", "Pd", "S", "S", "S", "S", "Pd", "Pd", "S", "S", "S", "S", "Pd", "Pd", "S", "S", "S", "S", "Pd", "Pd", "S", "S", "Ti", "Ti", "Ti", "Ti", "Ti", "Ti", "Ti", "Ti", "Ti", "Ti", "Ti", "Ti", "Ti", "Ti", "Ti", "Ti", "Ti", "Ti", "Ti", "Ti", "Ti", "Ti", "Ti", "Ti", "Ti", "Ti", "Ti", "Ti", "Ti", "Ti", "Ti", "Ti", "Ti", "Ti", "Ti", "Ti", "Ti", "Ti", "Ti", "Ti", "Ti", "Ti", "Ti", "Ti", "Ti", "Ti", "Ti", "Ti", "Ti", "Ti", "Ti", "Ti", "Ti", "Ti", "Ti", "Ti", "Ti", "Ti", "Ti", "Ti", "Ti", "Ti", "Ti", "Ti", "Ti", "Ti", "Ti", "Ti", "Ti", "Ti", "Ti", "Ti", "Ti", "Ti", "Ti", "Ti", "Ti", "Ti", "Ti", "Ti", "Ti", "Ti", "Ti", "Ti", "Ti", "Ti", "Ti", "Ti"], "positions_A": [[-27.269, 3.596, 19.212], [-25.191, 6.521, 19.6], [-25.415, 4.751, 18.266], [-23.528, 6.687, 18.05], [-25.818, 9.003, 16.266], [-23.327, 5.095, 16.153], [-22.599, 3.219, 18.346], [-20.863, 6.651, 16.3], [-20.536, 4.245, 18.093], [-17.125, 7.733, 18.017], [-18.397, 8.285, 16.199], [-18.485, 5.533, 17.938], [-16.905, 4.461, 18.732], [-14.959, 7.013, 18.394], [-15.475, 4.426, 16.726], [-11.243, 6.852, 16.955], [-13.804, 8.696, 17.994], [-13.137, 5.729, 16.357], [-10.526, 3.527, 17.183], [-8.943, 6.434, 17.313], [-8.07, 4.297, 17.371], [-4.948, 6.985, 18.226], [-6.508, 8.276, 17.035], [-4.33, 5.599, 16.348], [-4.556, 2.861, 20.047], [-3.669, 6.56, 20.15], [-3.816, 4.2, 18.256], [0.02, 7.016, 18.272], [-1.515, 7.452, 16.408], [-1.487, 4.752, 17.993], [-2.472, 4.001, 15.79], [-0.154, -0.092, 15.834], [-4.723, 2.458, 15.622], [-9.798, 5.028, 15.492], [-7.112, 0.78, 15.819], [-12.48, 3.524, 15.848], [-14.825, 1.86, 15.996], [-19.663, 4.677, 15.726], [-17.271, 0.565, 15.736], [-22.172, 3.016, 15.978], [-24.684, 1.455, 15.709], [-27.188, 2.68, 14.503], [-24.61, 4.245, 14.4], [-2.606, 1.086, 14.498], [-7.348, 3.64, 14.724], [-5.09, 5.101, 14.271], [-9.634, 2.297, 15.003], [-12.074, 0.89, 14.361], [-16.978, 3.427, 14.51], [-14.581, 4.911, 14.372], [-19.596, 1.844, 14.4], [-22.06, 0.306, 14.349], [-1.229, 4.772, 13.099], [-25.806, 0.754, 13.099], [-3.687, 3.265, 13.099], [-8.602, 0.251, 13.099], [-6.144, 1.758, 13.099], [-11.06, 4.27, 13.099], [-13.518, 2.763, 13.099], [-18.433, 5.275, 13.099], [-15.975, 1.256, 13.099], [-20.891, 3.768, 13.099], [-23.348, 2.261, 13.099], [-25.806, 3.517, 11.977], [-23.348, 5.024, 11.977], [-1.229, 2.01, 11.977], [-6.144, 4.521, 11.977], [-3.687, 0.502, 11.977], [-8.602, 3.014, 11.977], [-11.06, 1.507, 11.977], [-15.975, 4.019, 11.977], [-13.518, 0.0, 11.977], [-18.433, 2.512, 11.977], [-20.891, 1.005, 11.977], [0.0, 5.526, 10.404], [-24.577, 1.507, 10.404], [-2.458, 4.019, 10.404], [-7.373, 1.005, 10.404], [-4.915, 2.512, 10.404], [-9.831, 5.024, 10.404], [-12.289, 3.517, 10.404], [-17.204, 0.502, 10.404], [-14.746, 2.01, 10.404], [-19.662, 4.521, 10.404], [-22.12, 3.014, 10.404], [-24.577, 4.27, 9.407], [-22.12, 0.251, 9.407], [-27.035, 2.763, 9.407], [-4.915, 5.275, 9.407], [-2.458, 1.256, 9.407], [-7.373, 3.768, 9.407], [-9.831, 2.261, 9.407], [-14.746, 4.772, 9.407], [-12.289, 0.754, 9.407], [-17.204, 3.265, 9.407], [-19.662, 1.758, 9.407], [-25.806, 0.754, 7.923], [-23.348, 2.261, 7.923], [-1.229, 4.772, 7.923], [-6.144, 1.758, 7.923], [-3.687, 3.265, 7.923], [-8.602, 0.251, 7.923], [-11.06, 4.27, 7.923], [-15.975, 1.256, 7.923], [-13.518, 2.763, 7.923], [-18.433, 5.275, 7.923], [-20.891, 3.768, 7.923], [-23.348, 5.024, 7.0], [-20.891, 1.005, 7.0], [-25.806, 3.517, 7.0], [-3.687, 0.502, 7.0], [-1.229, 2.01, 7.0], [-6.144, 4.521, 7.0], [-8.602, 3.014, 7.0], [-13.518, 0.0, 7.0], [-11.06, 1.507, 7.0], [-15.975, 4.019, 7.0], [-18.433, 2.512, 7.0]]}, "structure_after_dft": {"cell_A": [[0.0, 5.526, 0.0], [-27.035, 0.0, 0.0], [0.0, 0.0, 27.15]], "symbols": ["S", "S", "Pd", "Pd", "S", "S", "S", "S", "Pd", "Pd", "S", "S", "S", "S", "Pd", "Pd", "S", "S", "S", "S", "Pd", "Pd", "S", "S", "S", "S", "Pd", "Pd", "S", "S", "Ti", "Ti", "Ti", "Ti", "Ti", "Ti", "Ti", "Ti", "Ti", "Ti", "Ti", "Ti", "Ti", "Ti", "Ti", "Ti", "Ti", "Ti", "Ti", "Ti", "Ti", "Ti", "Ti", "Ti", "Ti", "Ti", "Ti", "Ti", "Ti", "Ti", "Ti", "Ti", "Ti", "Ti", "Ti", "Ti", "Ti", "Ti", "Ti", "Ti", "Ti", "Ti", "Ti", "Ti", "Ti", "Ti", "Ti", "Ti", "Ti", "Ti", "Ti", "Ti", "Ti", "Ti", "Ti", "Ti", "Ti", "Ti", "Ti", "Ti", "Ti", "Ti", "Ti", "Ti", "Ti", "Ti", "Ti", "Ti", "Ti", "Ti", "Ti", "Ti", "Ti", "Ti", "Ti", "Ti", "Ti", "Ti", "Ti", "Ti", "Ti", "Ti", "Ti", "Ti", "Ti", "Ti", "Ti", "Ti"], "positions_A": [[-27.864, 3.194, 19.253], [-25.566, 6.111, 19.876], [-25.919, 4.351, 18.47], [-24.06, 6.094, 18.163], [-25.854, 8.993, 16.267], [-23.337, 5.095, 16.178], [-23.003, 2.697, 17.906], [-20.872, 6.631, 16.143], [-20.871, 3.837, 17.912], [-16.819, 7.912, 17.771], [-18.399, 8.232, 16.2], [-18.982, 5.335, 17.913], [-17.227, 4.556, 18.752], [-14.898, 7.0, 18.605], [-15.62, 4.592, 16.81], [-11.732, 7.009, 16.95], [-13.447, 8.423, 18.217], [-13.393, 5.532, 16.356], [-10.512, 3.6, 17.146], [-9.128, 6.642, 17.257], [-7.759, 4.806, 17.311], [-5.409, 6.832, 18.029], [-6.528, 8.549, 16.813], [-4.11, 5.684, 16.219], [-4.97, 2.721, 19.862], [-3.978, 6.463, 19.839], [-4.308, 4.044, 17.993], [0.047, 6.828, 18.227], [-1.382, 7.353, 16.327], [-1.938, 4.412, 18.01], [-2.507, 3.833, 15.701], [-0.119, -0.139, 15.803], [-4.816, 2.321, 15.474], [-9.959, 5.178, 15.562], [-7.425, 1.113, 15.517], [-12.43, 3.6, 15.66], [-14.766, 1.876, 16.172], [-19.696, 4.616, 15.628], [-17.343, 0.558, 15.739], [-22.128, 3.074, 15.675], [-24.54, 1.579, 15.771], [-27.14, 2.66, 14.44], [-24.643, 4.286, 14.406], [-2.586, 1.022, 14.457], [-7.618, 3.706, 14.663], [-5.204, 5.024, 14.298], [-9.862, 2.368, 15.015], [-12.261, 0.828, 14.35], [-17.004, 3.41, 14.486], [-14.643, 4.87, 14.311], [-19.585, 1.835, 14.338], [-22.119, 0.313, 14.34], [-1.229, 4.772, 13.075], [-25.806, 0.754, 13.075], [-3.687, 3.265, 13.075], [-8.602, 0.251, 13.075], [-6.144, 1.758, 13.075], [-11.06, 4.27, 13.075], [-13.518, 2.763, 13.075], [-18.433, 5.275, 13.075], [-15.975, 1.256, 13.075], [-20.891, 3.768, 13.075], [-23.348, 2.261, 13.075], [-25.806, 3.517, 11.957], [-23.348, 5.024, 11.957], [-1.229, 2.01, 11.957], [-6.144, 4.521, 11.957], [-3.687, 0.502, 11.957], [-8.602, 3.014, 11.957], [-11.06, 1.507, 11.957], [-15.975, 4.019, 11.957], [-13.518, 0.0, 11.957], [-18.433, 2.512, 11.957], [-20.891, 1.005, 11.957], [0.0, 5.526, 10.43], [-24.577, 1.507, 10.43], [-2.458, 4.019, 10.43], [-7.373, 1.005, 10.43], [-4.915, 2.512, 10.43], [-9.831, 5.024, 10.43], [-12.289, 3.517, 10.43], [-17.204, 0.502, 10.43], [-14.746, 2.01, 10.43], [-19.662, 4.521, 10.43], [-22.12, 3.014, 10.43], [-24.577, 4.27, 9.43], [-22.12, 0.251, 9.43], [-27.035, 2.763, 9.43], [-4.915, 5.275, 9.43], [-2.458, 1.256, 9.43], [-7.373, 3.768, 9.43], [-9.831, 2.261, 9.43], [-14.746, 4.772, 9.43], [-12.289, 0.754, 9.43], [-17.204, 3.265, 9.43], [-19.662, 1.758, 9.43], [-25.806, 0.754, 7.922], [-23.348, 2.261, 7.922], [-1.229, 4.772, 7.922], [-6.144, 1.758, 7.922], [-3.687, 3.265, 7.922], [-8.602, 0.251, 7.922], [-11.06, 4.27, 7.922], [-15.975, 1.256, 7.922], [-13.518, 2.763, 7.922], [-18.433, 5.275, 7.922], [-20.891, 3.768, 7.922], [-23.348, 5.024, 7.016], [-20.891, 1.005, 7.016], [-25.806, 3.517, 7.016], [-3.687, 0.502, 7.016], [-1.229, 2.01, 7.016], [-6.144, 4.521, 7.016], [-8.602, 3.014, 7.016], [-13.518, 0.0, 7.016], [-11.06, 1.507, 7.016], [-15.975, 4.019, 7.016], [-18.433, 2.512, 7.016]]}}, {"contact_thickness": "10 planes", "contact_strains": [0.0185, -0.0153], "area_A2": 149.4, "weight": 0.5, "values": {"electron_barrier_eV": 1.47, "hole_barrier_eV": 0.767, "work_function_of_slab_underside_eV": 3.957, "vacuum_level_change_on_adding_sheet_eV": 1.401, "rigid_work_of_separation_J_per_m2": 7.735, "spacing_between_outer_planes_A": 1.011}, "largest_force_eV_per_A": 0.086, "structure_from_learned_potential": {"cell_A": [[0.0, 5.526, 0.0], [-27.035, 0.0, 0.0], [0.0, 0.0, 29.076]], "symbols": ["S", "S", "Pd", "Pd", "S", "S", "S", "S", "Pd", "Pd", "S", "S", "S", "S", "Pd", "Pd", "S", "S", "S", "S", "Pd", "Pd", "S", "S", "S", "S", "Pd", "Pd", "S", "S", "Ti", "Ti", "Ti", "Ti", "Ti", "Ti", "Ti", "Ti", "Ti", "Ti", "Ti", "Ti", "Ti", "Ti", "Ti", "Ti", "Ti", "Ti", "Ti", "Ti", "Ti", "Ti", "Ti", "Ti", "Ti", "Ti", "Ti", "Ti", "Ti", "Ti", "Ti", "Ti", "Ti", "Ti", "Ti", "Ti", "Ti", "Ti", "Ti", "Ti", "Ti", "Ti", "Ti", "Ti", "Ti", "Ti", "Ti", "Ti", "Ti", "Ti", "Ti", "Ti", "Ti", "Ti", "Ti", "Ti", "Ti", "Ti", "Ti", "Ti", "Ti", "Ti", "Ti", "Ti", "Ti", "Ti", "Ti", "Ti", "Ti", "Ti", "Ti", "Ti", "Ti", "Ti", "Ti", "Ti", "Ti", "Ti", "Ti", "Ti", "Ti", "Ti", "Ti", "Ti", "Ti", "Ti", "Ti", "Ti", "Ti", "Ti", "Ti", "Ti", "Ti", "Ti", "Ti", "Ti", "Ti", "Ti", "Ti", "Ti", "Ti", "Ti", "Ti", "Ti", "Ti", "Ti", "Ti", "Ti", "Ti", "Ti"], "positions_A": [[-45.557, 4.534, 20.159], [-43.314, 6.928, 20.488], [-41.637, 5.201, 20.63], [-38.462, 6.907, 19.519], [-42.916, 9.448, 18.758], [-40.273, 5.635, 18.649], [-40.156, 3.088, 20.602], [-39.282, 5.89, 21.658], [-38.049, 4.168, 20.688], [-34.14, 8.036, 20.728], [-35.722, 8.426, 18.951], [-36.095, 5.608, 20.561], [-34.661, 4.571, 21.747], [-32.356, 7.542, 22.076], [-32.75, 5.724, 20.827], [-30.564, 7.725, 20.668], [-33.118, 10.079, 18.795], [-30.719, 6.209, 18.662], [-30.338, 4.438, 20.945], [-28.3, 7.7, 19.009], [-28.194, 5.222, 20.74], [-25.434, 8.454, 20.98], [-25.731, 9.277, 18.737], [-26.118, 6.278, 20.569], [-24.649, 5.038, 21.395], [-23.224, 7.641, 20.522], [-22.991, 5.3, 19.42], [-18.676, 7.811, 19.446], [-21.749, 9.112, 20.582], [-20.702, 6.58, 18.943], [-2.594, 4.11, 18.542], [-0.076, 0.143, 18.351], [-5.051, 2.505, 18.312], [-9.793, 4.973, 18.268], [-7.444, 0.936, 18.345], [-12.234, 3.56, 18.211], [-14.574, 2.047, 18.997], [-19.692, 4.518, 18.215], [-17.153, 0.344, 18.615], [-22.143, 2.975, 18.271], [-24.618, 1.584, 18.387], [-27.06, 2.847, 17.074], [-24.43, 4.395, 16.997], [-2.36, 1.384, 16.943], [-7.443, 3.74, 17.018], [-4.907, 5.304, 16.905], [-9.895, 2.203, 17.067], [-12.185, 0.862, 16.818], [-17.252, 3.172, 17.025], [-14.707, 4.778, 16.984], [-19.621, 1.763, 16.941], [-22.081, 0.283, 16.986], [-1.229, 4.772, 15.669], [-25.806, 0.754, 15.669], [-3.687, 3.265, 15.669], [-8.602, 0.251, 15.669], [-6.144, 1.758, 15.669], [-11.06, 4.27, 15.669], [-13.518, 2.763, 15.669], [-18.433, 5.275, 15.669], [-15.975, 1.256, 15.669], [-20.891, 3.768, 15.669], [-23.348, 2.261, 15.669], [-25.806, 3.517, 14.518], [-23.348, 5.024, 14.518], [-1.229, 2.01, 14.518], [-6.144, 4.521, 14.518], [-3.687, 0.502, 14.518], [-8.602, 3.014, 14.518], [-11.06, 1.507, 14.518], [-15.975, 4.019, 14.518], [-13.518, 0.0, 14.518], [-18.433, 2.512, 14.518], [-20.891, 1.005, 14.518], [0.0, 5.526, 12.944], [-24.577, 1.507, 12.944], [-2.458, 4.019, 12.944], [-7.373, 1.005, 12.944], [-4.915, 2.512, 12.944], [-9.831, 5.024, 12.944], [-12.289, 3.517, 12.944], [-17.204, 0.502, 12.944], [-14.746, 2.01, 12.944], [-19.662, 4.521, 12.944], [-22.12, 3.014, 12.944], [-24.577, 4.27, 11.965], [-22.12, 0.251, 11.965], [-27.035, 2.763, 11.965], [-4.915, 5.275, 11.965], [-2.458, 1.256, 11.965], [-7.373, 3.768, 11.965], [-9.831, 2.261, 11.965], [-14.746, 4.772, 11.965], [-12.289, 0.754, 11.965], [-17.204, 3.265, 11.965], [-19.662, 1.758, 11.965], [-25.806, 0.754, 10.341], [-23.348, 2.261, 10.341], [-1.229, 4.772, 10.341], [-6.144, 1.758, 10.341], [-3.687, 3.265, 10.341], [-8.602, 0.251, 10.341], [-11.06, 4.27, 10.341], [-15.975, 1.256, 10.341], [-13.518, 2.763, 10.341], [-18.433, 5.275, 10.341], [-20.891, 3.768, 10.341], [-23.348, 5.024, 9.406], [-20.891, 1.005, 9.406], [-25.806, 3.517, 9.406], [-3.687, 0.502, 9.406], [-1.229, 2.01, 9.406], [-6.144, 4.521, 9.406], [-8.602, 3.014, 9.406], [-13.518, 0.0, 9.406], [-11.06, 1.507, 9.406], [-15.975, 4.019, 9.406], [-18.433, 2.512, 9.406], [-24.577, 1.507, 7.878], [-22.12, 3.014, 7.878], [0.0, 5.526, 7.878], [-4.915, 2.512, 7.878], [-2.458, 4.019, 7.878], [-7.373, 1.005, 7.878], [-9.831, 5.024, 7.878], [-14.746, 2.01, 7.878], [-12.289, 3.517, 7.878], [-17.204, 0.502, 7.878], [-19.662, 4.521, 7.878], [-22.12, 0.251, 7.0], [-19.662, 1.758, 7.0], [-24.577, 4.27, 7.0], [-2.458, 1.256, 7.0], [-27.035, 2.763, 7.0], [-4.915, 5.275, 7.0], [-7.373, 3.768, 7.0], [-12.289, 0.754, 7.0], [-9.831, 2.261, 7.0], [-14.746, 4.772, 7.0], [-17.204, 3.265, 7.0]]}, "structure_after_dft": {"cell_A": [[0.0, 5.526, 0.0], [-27.035, 0.0, 0.0], [0.0, 0.0, 29.076]], "symbols": ["S", "S", "Pd", "Pd", "S", "S", "S", "S", "Pd", "Pd", "S", "S", "S", "S", "Pd", "Pd", "S", "S", "S", "S", "Pd", "Pd", "S", "S", "S", "S", "Pd", "Pd", "S", "S", "Ti", "Ti", "Ti", "Ti", "Ti", "Ti", "Ti", "Ti", "Ti", "Ti", "Ti", "Ti", "Ti", "Ti", "Ti", "Ti", "Ti", "Ti", "Ti", "Ti", "Ti", "Ti", "Ti", "Ti", "Ti", "Ti", "Ti", "Ti", "Ti", "Ti", "Ti", "Ti", "Ti", "Ti", "Ti", "Ti", "Ti", "Ti", "Ti", "Ti", "Ti", "Ti", "Ti", "Ti", "Ti", "Ti", "Ti", "Ti", "Ti", "Ti", "Ti", "Ti", "Ti", "Ti", "Ti", "Ti", "Ti", "Ti", "Ti", "Ti", "Ti", "Ti", "Ti", "Ti", "Ti", "Ti", "Ti", "Ti", "Ti", "Ti", "Ti", "Ti", "Ti", "Ti", "Ti", "Ti", "Ti", "Ti", "Ti", "Ti", "Ti", "Ti", "Ti", "Ti", "Ti", "Ti", "Ti", "Ti", "Ti", "Ti", "Ti", "Ti", "Ti", "Ti", "Ti", "Ti", "Ti", "Ti", "Ti", "Ti", "Ti", "Ti", "Ti", "Ti", "Ti", "Ti", "Ti", "Ti", "Ti", "Ti"], "positions_A": [[-45.584, 4.552, 20.25], [-43.19, 6.819, 20.302], [-41.662, 4.869, 20.762], [-38.522, 6.791, 19.567], [-42.93, 9.479, 18.76], [-40.404, 5.602, 18.639], [-40.396, 2.882, 20.501], [-39.67, 5.542, 21.772], [-38.347, 3.99, 20.608], [-34.341, 7.914, 20.821], [-35.738, 8.39, 18.908], [-36.509, 5.483, 20.581], [-35.186, 4.29, 21.832], [-32.919, 7.154, 22.437], [-33.288, 5.42, 21.023], [-31.413, 7.14, 20.718], [-33.196, 10.024, 18.827], [-30.658, 6.108, 18.76], [-30.309, 3.715, 20.545], [-28.164, 7.645, 18.729], [-28.127, 4.679, 20.602], [-25.595, 8.476, 20.999], [-25.645, 9.269, 18.711], [-26.346, 6.23, 20.628], [-24.85, 5.106, 21.518], [-23.273, 7.705, 20.598], [-22.857, 5.527, 19.305], [-18.51, 7.842, 19.432], [-21.795, 9.235, 20.567], [-20.525, 6.694, 18.981], [-2.442, 4.064, 18.284], [-0.008, 0.076, 18.245], [-4.876, 2.567, 18.32], [-9.861, 4.932, 18.259], [-7.413, 0.926, 18.314], [-12.334, 3.51, 18.223], [-14.751, 1.964, 18.368], [-19.77, 4.499, 18.348], [-17.22, 0.302, 18.439], [-22.192, 2.86, 18.376], [-24.676, 1.59, 18.406], [-26.928, 2.865, 16.9], [-24.334, 4.441, 17.012], [-2.406, 1.324, 16.911], [-7.438, 3.702, 16.982], [-4.931, 5.302, 16.962], [-9.915, 2.176, 17.03], [-12.204, 0.81, 16.83], [-17.26, 3.184, 16.974], [-14.733, 4.773, 16.869], [-19.632, 1.756, 16.896], [-21.99, 0.325, 16.88], [-1.229, 4.772, 15.73], [-25.806, 0.754, 15.73], [-3.687, 3.265, 15.73], [-8.602, 0.251, 15.73], [-6.144, 1.758, 15.73], [-11.06, 4.27, 15.73], [-13.518, 2.763, 15.73], [-18.433, 5.275, 15.73], [-15.975, 1.256, 15.73], [-20.891, 3.768, 15.73], [-23.348, 2.261, 15.73], [-25.806, 3.517, 14.481], [-23.348, 5.024, 14.481], [-1.229, 2.01, 14.481], [-6.144, 4.521, 14.481], [-3.687, 0.502, 14.481], [-8.602, 3.014, 14.481], [-11.06, 1.507, 14.481], [-15.975, 4.019, 14.481], [-13.518, 0.0, 14.481], [-18.433, 2.512, 14.481], [-20.891, 1.005, 14.481], [0.0, 5.526, 12.947], [-24.577, 1.507, 12.947], [-2.458, 4.019, 12.947], [-7.373, 1.005, 12.947], [-4.915, 2.512, 12.947], [-9.831, 5.024, 12.947], [-12.289, 3.517, 12.947], [-17.204, 0.502, 12.947], [-14.746, 2.01, 12.947], [-19.662, 4.521, 12.947], [-22.12, 3.014, 12.947], [-24.577, 4.27, 11.969], [-22.12, 0.251, 11.969], [-27.035, 2.763, 11.969], [-4.915, 5.275, 11.969], [-2.458, 1.256, 11.969], [-7.373, 3.768, 11.969], [-9.831, 2.261, 11.969], [-14.746, 4.772, 11.969], [-12.289, 0.754, 11.969], [-17.204, 3.265, 11.969], [-19.662, 1.758, 11.969], [-25.806, 0.754, 10.388], [-23.348, 2.261, 10.388], [-1.229, 4.772, 10.388], [-6.144, 1.758, 10.388], [-3.687, 3.265, 10.388], [-8.602, 0.251, 10.388], [-11.06, 4.27, 10.388], [-15.975, 1.256, 10.388], [-13.518, 2.763, 10.388], [-18.433, 5.275, 10.388], [-20.891, 3.768, 10.388], [-23.348, 5.024, 9.377], [-20.891, 1.005, 9.377], [-25.806, 3.517, 9.377], [-3.687, 0.502, 9.377], [-1.229, 2.01, 9.377], [-6.144, 4.521, 9.377], [-8.602, 3.014, 9.377], [-13.518, 0.0, 9.377], [-11.06, 1.507, 9.377], [-15.975, 4.019, 9.377], [-18.433, 2.512, 9.377], [-24.577, 1.507, 7.894], [-22.12, 3.014, 7.894], [0.0, 5.526, 7.894], [-4.915, 2.512, 7.894], [-2.458, 4.019, 7.894], [-7.373, 1.005, 7.894], [-9.831, 5.024, 7.894], [-14.746, 2.01, 7.894], [-12.289, 3.517, 7.894], [-17.204, 0.502, 7.894], [-19.662, 4.521, 7.894], [-22.12, 0.251, 6.994], [-19.662, 1.758, 6.994], [-24.577, 4.27, 6.994], [-2.458, 1.256, 6.994], [-27.035, 2.763, 6.994], [-4.915, 5.275, 6.994], [-7.373, 3.768, 6.994], [-12.289, 0.754, 6.994], [-9.831, 2.261, 6.994], [-14.746, 4.772, 6.994], [-17.204, 3.265, 6.994]]}}], "notes_on_the_results": {"notes": ["in the first cell, the contact's top atoms have rearranged, by up to 0.56 Å over the learned potential's relaxation and DFT's, while the slab's underside was held flat, so the barriers and the step in the vacuum level include any change that this makes in the contact", "in the first cell, the atoms of the sheet's lowest plane lie from 0.48 to 2.52 Å over the contact's top plane, and the barriers are means over places that differ by up to 0.63 eV", "in the second cell, the atoms of the sheet's lowest plane lie from 0.31 to 2.30 Å over the contact's top plane, and the barriers are means over places that differ by up to 0.76 eV", "a bond in the sheet has changed by over 10%, so the barriers only say where the free sheet's edges would lie"]}, "run_times": ["starting structure from the learned potential PET-MAD, 2 runs (118 to 140 atoms): 128 to 173 s each on 16 vCPUs (AMD EPYC, Intel Xeon).", "r²SCAN+rVV10 relaxation in our DFT code, 3 runs (118 to 140 atoms): 1,365 to 5,493 s each on 60 vCPUs (AMD EPYC, Intel Xeon).", "r²SCAN+rVV10 single point in our DFT code, 2 runs (118 to 140 atoms): 504 to 512 s each on 60 vCPUs (AMD EPYC).", "r²SCAN+rVV10 single points on the whole and its two parts in our DFT code, 2 runs (118 to 140 atoms): 495 to 785 s each on 60 vCPUs (Intel Xeon)."]}